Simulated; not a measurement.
{"formula": "AgMn3(CO3)4", "space_group": "R32", "property": "magnetocrystalline anisotropy and orbital moments", "method": {"name": "r²SCAN with spin–orbit coupling, by second variation with a local stand-in for r²SCAN's exchange–correlation kernel in the spins' response", "program": "dft", "known_error": "On 20 ferromagnetic metals in our tests, given their measured structures and orders, it had the measured easy direction for 15 and the anisotropy constant within a factor of two for 10, but another order can reverse its sign."}, "notes": ["The finest k-mesh has 1,408 points, with 124 empty bands and a smearing of 0.1 eV.", "An element's sites are numbered as they come in the structure.", "The remaining notes are on the crystal's structure and ground state.", "r²SCAN+U can choose the wrong magnetic order, or give one to a crystal that really has none."], "caution": "The crystal's structure or ground state is in some doubt; see the notes after the results.", "values": {"anisotropy_constant_MJ_per_m3": null}, "structure": {"cell": {"a": 9.689, "c": 7.974}, "sites": [["Ag", "3a", 0, 0, 0], ["Mn", "9d", 0.5355, 0, 0], ["C", "3b", 0, 0, 0.5], ["C", "9e", 0.4629, 0, 0.5], ["O", "9e", 0.5969, 0, 0.5], ["O", "9e", 0.8676, 0, 0.5], ["O", "18f", 0.0008, 0.2019, 0.8085]], "relaxed_in": "r²SCAN+U (U = 1.7 eV on Mn)", "starting_structure": "a calculated one from the Alexandria database"}, "ground_state": {"method": "r²SCAN+U", "program": "dft", "energy_above_hull_meV_per_atom": 14, "magnetic_order": "ferromagnetic"}, "notes_on_the_results": {"notes": ["None of the figures below is given as a value, since it is an oxide or a halide that comes out as a metal, which is often false and then spoils the anisotropy.", "Spin–orbit coupling is added to the collinear state by second variation. In r²SCAN the spin moments within atomic spheres are Mn 3.98, O2 0.04 μB. This calculation leaves out the U, so its moments and gap differ from the ground state's. The net spin moment gives μ₀M = 0.76 T.", "The easy axis comes out as c. Spins at right angles to it, along a, cost 0.0211 meV per magnetic atom more, so K = 0.047 MJ/m³, to within about 0.002 from the k-points and their smearing.", "Orbital moments within atomic spheres, in second variation, with the spins along c and then along a, and positive where parallel to the atom's spin: Ag 0.005 and 0.005; Mn −0.007 and −0.007 μB.", "The remaining notes are on the crystal's structure and ground state.", "The ground state's Fermi level lies about 0.3 eV below a gap of about 3.3 eV, with 1 hole between them for every 20 atoms. A functional without exact exchange, or a high symmetry, can spread out a carrier that the real crystal traps.", "The crystal comes out as a metal with its U, which suits insulators: a U favours moments, and an order of charges or orbitals that would open a gap can be missed."]}, "run_times": {"this_property": ["r²SCAN single point with force-theorem magnetic anisotropy, 2 runs (20 atoms, 176 k-points, spin-polarised): 63 s and 3.3 min (1,408-point k-mesh for the non-self-consistent bands) on 16 vCPUs (AMD EPYC).", "pymatgen, Ewald sums of magnetic dipoles: 1 s on 4 vCPUs (AMD EPYC).", "Together these used 69 vCPU-minutes."]}}